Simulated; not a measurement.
{"material": "amorphous Si₇₄H₂₆ at 2.096 g/cm³", "nominal_atomic_percent": {"H": 26.0, "Si": 74.0}, "how_its_cells_were_made": "Learned potentials (NEPs) cooled 6 melts of about 123 atoms (starting temperature 2000 to 2300 K) at 4.7 to 81 K/ps, at the stated density. Of several coolings of each, the amorphous one of lowest energy was annealed by the learned potential PET-MAD. The amorphous ones were 6 from NEP89. VASP, in r²SCAN+rVV10 without spin, then relaxed each glass's atoms at 0 K. Springs hindered gas molecules from forming while it was hot. The density is an input. So fast a quench leaves far more dangling bonds than a real film has, and the composition may really crystallise or unmix.", "cell": "Number 6 of 6. One cell's values scatter about the glass's.", "atoms_in_the_cell": {"H": 32, "Si": 91}, "structure": {"method": "A learned potential's quench, last relaxed in r²SCAN+rVV10 by our DFT code.", "cubic_cell_side_angstrom": 12.704, "positions_angstrom": {"H": [[4.49, 2.2, 8.22], [5.34, 4.18, 7.65], [11.64, 0.99, 10.02], [0.45, 1.03, 0.26], [2.91, 4.94, 4.1], [7.46, 11.79, 0.67], [8.65, 1.0, 12.51], [3.77, 3.94, 10.28], [10.32, 2.49, 10.57], [9.13, 12.61, 1.48], [0.06, 11.87, 11.14], [12.51, 3.71, 10.77], [11.73, 2.48, 8.88], [3.14, 1.9, 10.91], [5.03, 7.8, 9.09], [1.21, 5.48, 9.89], [11.17, 11.37, 1.27], [10.66, 2.42, 0.12], [0.62, 10.23, 12.49], [0.82, 1.68, 10.79], [5.86, 0.84, 1.88], [8.73, 8.35, 1.82], [3.57, 6.02, 9.73], [10.28, 9.21, 12.24], [3.23, 7.06, 4.96], [12.67, 10.96, 2.71], [11.76, 1.06, 7.79], [10.78, 0.19, 12.12], [0.45, 9.36, 9.85], [7.64, 5.33, 8.95], [6.61, 3.05, 6.94], [11.06, 8.18, 1.38]], "Si": [[3.5, 9.55, 6.95], [10.35, 12.19, 2.2], [0.55, 7.01, 3.11], [8.73, 4.33, 8.82], [5.18, 5.22, 1.63], [1.75, 10.95, 7.48], [4.78, 5.35, 6.9], [2.02, 1.76, 9.93], [5.7, 8.38, 2.68], [0.17, 4.03, 5.3], [0.85, 6.54, 10.89], [6.18, 9.36, 11.67], [4.63, 0.73, 7.92], [8.22, 11.82, 8.63], [8.64, 0.65, 6.95], [7.71, 7.92, 8.16], [6.25, 0.03, 9.49], [2.61, 8.16, 10.97], [11.38, 11.5, 5.76], [0.82, 1.57, 1.6], [0.87, 5.59, 0.3], [4.53, 0.06, 12.47], [6.11, 11.17, 0.49], [1.08, 10.4, 3.53], [0.97, 11.73, 5.44], [9.54, 8.68, 6.92], [7.59, 2.2, 3.79], [2.57, 0.42, 2.6], [9.23, 3.44, 10.88], [4.54, 1.52, 2.09], [1.74, 7.63, 1.28], [1.76, 3.73, 1.4], [10.48, 3.06, 1.46], [3.84, 4.04, 5.21], [2.35, 7.94, 5.79], [11.5, 1.49, 2.81], [7.88, 8.17, 10.54], [7.57, 7.45, 1.49], [3.95, 8.86, 9.12], [5.83, 5.54, 12.06], [8.06, 2.86, 7.15], [1.31, 4.85, 3.45], [11.09, 10.18, 7.69], [6.78, 10.07, 8.07], [11.09, 6.97, 2.26], [5.24, 2.47, 4.22], [10.85, 5.41, 8.58], [2.06, 9.86, 12.56], [0.42, 9.21, 8.36], [8.14, 3.24, 1.75], [2.98, 5.64, 8.41], [5.8, 11.77, 4.53], [12.34, 3.76, 9.29], [11.22, 7.54, 5.75], [3.19, 11.49, 11.06], [11.45, 12.5, 10.86], [1.28, 7.04, 7.62], [9.01, 3.46, 5.13], [2.24, 0.87, 4.95], [5.56, 10.14, 6.12], [1.83, 3.53, 8.42], [4.01, 3.4, 0.87], [10.92, 0.87, 6.58], [4.76, 3.61, 11.32], [2.69, 12.48, 8.96], [4.49, 0.68, 5.56], [7.82, 2.23, 12.32], [5.86, 1.55, 11.27], [11.23, 6.92, 10.36], [9.64, 11.2, 4.18], [2.85, 10.81, 2.04], [5.28, 10.65, 9.99], [1.99, 2.89, 6.14], [7.93, 0.04, 4.75], [12.22, 5.78, 6.74], [6.73, 6.61, 6.38], [10.17, 11.01, 9.64], [3.99, 7.21, 1.66], [9.72, 7.18, 4.08], [11.33, 5.14, 0.93], [10.0, 5.46, 11.79], [8.65, 9.12, 4.75], [0.4, 8.57, 4.76], [6.41, 8.39, 4.9], [11.16, 2.5, 4.92], [7.93, 6.47, 12.08], [4.61, 7.59, 12.12], [7.31, 5.34, 2.55], [10.04, 8.96, 10.78], [5.16, 10.63, 2.55], [8.17, 5.57, 4.75]]}}, "density": {"method": "It's an input.", "g_per_cm3": 2.1}, "pressure": {"method": "The static pressure at that density, in r²SCAN+rVV10 by our DFT code.", "known_error": "It was within 1.5 GPa of VASP's in 19 films. It depends on the quench, and isn't a prediction of a deposited film's stress.", "gpa": 2.3}, "thermal_conductivity": {"method": "Calculated by the harmonic theory of Allen and Feldman, in r²SCAN+rVV10 without spin, by our plane-wave PAW DFT code. That relaxed the cell's atoms again at its volume, to 0.003 eV/Å, and found its force constants by perturbation theory, at 500 eV and the k-point (¼, ¼, ¼). They were interpolated to 4×4×4 wavevectors. The long-ranged forces of the Born charges are left out in this cell, where the filled and empty levels at that k-point, which may be a defect's, lie within 0.5 eV, and the levels there are smeared by 0.05 eV. A mode's diffusivity sums its couplings to the others by the heat flux, and we gave that sum's delta function a Gaussian's standard deviation of 1.1 meV, which is four spacings of the lower half of the modes. The modes have Bose–Einstein statistics, and the structure is frozen at every temperature. Anharmonicity, the long free paths of sound waves, any electrons' heat and a film's interfaces are left out.", "known_error": "It failed its check, and can read far too low. For 17 films of silicon nitride, silicon and carbon at room temperature, it gave a median 0.7 of the measured value, and 0.4 to 1.0 for eight in ten. It told them apart no better than one constant does. Hydrogenated silicon came out at a third of the measured value, and a bulk diamond-like carbon at under a tenth. Three carbon films read 0.8 to 1.5 at room temperature, and 0.4 to 0.9 at 100 K.", "cautions": ["Some of these results are doubtful; see the notes after them."], "at_300_k_w_per_m_k": 0.56, "along_x_y_and_z_at_300_k_w_per_m_k": [0.595, 0.582, 0.505], "by_temperature_w_per_m_k": {"100 K": 0.349, "150 K": 0.444, "200 K": 0.502, "250 K": 0.537, "300 K": 0.56, "400 K": 0.587, "500 K": 0.601, "600 K": 0.608}, "notes_on_the_results": {"cautions": ["In this cell, halving or doubling the Gaussian changes the value at 100 K by 11%."]}}, "run_times": ["r²SCAN+rVV10 relaxation, perturbation theory and Allen–Feldman sums in our DFT code (123 atoms): 2,081 s on 16 vCPUs (AMD EPYC)."]}